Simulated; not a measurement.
{"formula": "Sr2Zr3O8", "space_group": "C2/m", "property": "Seebeck coefficient against doping and temperature", "of": {"carriers": "holes"}, "method": {"name": "Boltzmann equation at a constant relaxation time, on r²SCAN's bands with spin–orbit coupling", "program": "The DFT code and BoltzTraP2 26.3.1", "known_error": "In our only tests with gaps over 1 eV in r²SCAN, on three oxides and TiCoSb, whose gaps reach 2.2 eV, it fell short of all 14 measured coefficients, typically by a third."}, "notes": ["BoltzTraP2 interpolated the bands from 196 k-points that symmetry leaves distinct, and misses further points near the edges by about 1 meV.", "Each mass is that of one parabolic band with as many holes and the same conductivity or Seebeck coefficient.", "The values without an axis are for grains of all orientations side by side. In so low a symmetry the axes are the conductivity's principal ones, which are found anew at each doping and temperature.", "While one sign of carrier conducts, the coefficient depends on how the relaxation time changes with energy, and not on its length. The second set of values has scattering in proportion to the density of states, which in doped crystals missed measurements by more, nearly always falling short, and sometimes had the wrong sign.", "Doping only moves the Fermi level in the static crystal's bands, which is crude at 10²¹ per cm³. Phonon drag and polarons are left out, and whether the crystal can be so doped or so heated isn't calculated.", "The remaining notes are on the crystal's structure and ground state.", "The gap in r²SCAN is typically 20 to 30% too narrow, by our tests."], "caution": "Some of these results are doubtful; see the notes after them.", "values": {"net_doping_per_cm3": [1e+18, 1e+19, 1e+20, 1e+21], "seebeck_coefficient_microvolt_per_K": {"300 K": [685, 487, 292, 122], "600 K": [786, 587, 390, 201], "900 K": [842, 644, 446, 252]}, "seebeck_coefficient_with_scattering_by_density_of_states_microvolt_per_K": {"300 K": [615, 417, 222, 49], "600 K": [713, 514, 317, 127], "900 K": [774, 576, 378, 184]}, "seebeck_coefficient_by_axis_microvolt_per_K": {"best conducting": {"300 K": [683, 485, 290, 116], "600 K": [774, 575, 378, 186], "900 K": [825, 627, 429, 233]}, "second": {"300 K": [678, 480, 286, 124], "600 K": [789, 590, 393, 206], "900 K": [850, 652, 454, 261]}, "third": {"300 K": [704, 506, 310, 138], "600 K": [810, 612, 414, 225], "900 K": [865, 666, 468, 273]}}, "conductivity_over_relaxation_time_1e18_per_ohm_m_s": {"300 K": [0.0096, 0.096, 0.94, 7.5], "600 K": [0.0056, 0.056, 0.55, 4.8], "900 K": [0.0037, 0.037, 0.37, 3.4]}, "conductivity_over_relaxation_time_by_axis_1e18_per_ohm_m_s": {"best conducting": {"300 K": [0.015, 0.15, 1.5, 12], "600 K": [0.0083, 0.083, 0.82, 7.0], "900 K": [0.0051, 0.051, 0.51, 4.6]}, "second": {"300 K": [0.0088, 0.088, 0.85, 6.5], "600 K": [0.005, 0.05, 0.5, 4.4], "900 K": [0.0034, 0.034, 0.34, 3.2]}, "third": {"300 K": [0.0049, 0.049, 0.49, 4.3], "600 K": [0.0034, 0.034, 0.34, 3.1], "900 K": [0.0025, 0.025, 0.25, 2.4]}}, "fermi_level_below_the_valence_band_top_eV": {"300 K": [-0.14, -0.08, -0.02, 0.06], "600 K": [-0.36, -0.24, -0.12, 0.01], "900 K": [-0.61, -0.43, -0.25, -0.06]}, "conductivity_mass_in_electron_masses": {"300 K": [2.9, 2.9, 3.0, 3.7], "600 K": [5.0, 5.0, 5.1, 5.8], "900 K": [7.6, 7.6, 7.7, 8.3]}, "seebeck_mass_in_electron_masses": {"300 K": [4.4, 4.4, 4.4, 4.6], "600 K": [4.8, 4.8, 4.8, 4.8], "900 K": [4.9, 5.0, 5.0, 4.9]}, "highest_power_factor_over_relaxation_time_1e10_W_per_m_K2_s": {"300 K": 12, "600 K": 19, "900 K": 21}, "doping_at_that_power_factor_per_cm3": {"300 K": 6e+20, "600 K": 1e+21, "900 K": 1e+21}, "seebeck_coefficient_at_that_power_factor_microvolt_per_K": {"300 K": 157, "600 K": 201, "900 K": 252}, "gap_of_these_bands_eV": 4.43}, "structure": {"cell": {"a": 11.857, "b": 6.581, "c": 5.492, "beta": 110.93}, "sites": [["Sr", "4i", 0.2801, 0, 0.842], ["Zr", "2a", 0, 0, 0], ["Zr", "4h", 0, 0.2631, 0.5], ["O", "4i", 0.0966, 0, 0.4079], ["O", "4i", 0.3972, 0, 0.5465], ["O", "8j", 0.1037, 0.2163, 0.8916]], "relaxed_in": "r²SCAN", "starting_structure": "a guess, made by putting other elements into a structure that a learned potential had relaxed, and scaling its cell"}, "ground_state": {"method": "r²SCAN", "program": "dft", "energy_above_hull_meV_per_atom": 62, "magnetic_order": "none"}, "notes_on_the_results": {"notes": ["The bands have a gap of 4.43 eV, against a gap of 4.43 eV without spin–orbit coupling.", "Within 0.3 eV of their top, the valence bands have maxima at a point near k = (0, 0.5, 0.5) (2 valleys), at a point near k = (0, 0.64, 0) (2 valleys, 0.06 eV lower), at a point near k = (0.42, 0, −0.37) (2 valleys, 0.10 eV lower), at the zone-boundary point k = (0.5, 0.5, −0.5) (2 valleys, 0.14 eV lower) and further off at other points. Here k is in the reciprocal axes of the conventional cell. Valleys with a barrier of under 15 meV between them count as one.", "The highest power factor is sought among the dopings of 10¹⁷ to 10²¹ per cm³ that give the coefficient the carriers' own sign, and leave the Fermi level within 0.5 eV of the gap. At 600 and 900 K it is still rising at one of those limits."]}, "run_times": {"this_property": ["r²SCAN+SOC single point with band energies, 2 runs (13 atoms, 48 k-points): 16 s (bands at 67 k-points) and 35 s (bands at 169 k-points) on 16 vCPUs (AMD EPYC).", "BoltzTraP2, band interpolation and Boltzmann transport (13 atoms, 14 bands, 196 irreducible k-points): 6 s on 4 vCPUs (AMD EPYC).", "BoltzTraP2, band interpolation and search for valleys (13 atoms, 14 bands, 196 irreducible k-points): 3 s on 4 vCPUs (AMD EPYC).", "Together these used 14 vCPU-minutes."]}}